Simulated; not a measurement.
{"subject": "3C-SiC with Ti on 1.56% of the C sites (7.6×10²⁰ cm⁻³)", "series": ["Dopants on 1.56% of the C sites of 3C-SiC (7.6×10²⁰ cm⁻³)", "Ti on C in 3C-SiC"], "host": {"name": "3C-SiC", "space_group": "F-43m", "conventional_vectors_ang": {"a": [4.357, 0.0, 0.0], "b": [0.0, 0.0, 4.357], "c": [0.0, -4.357, 0.0]}, "about": "Its lattice was relaxed beforehand in our DFT code, with r²SCAN.", "conduction_edge_at": "X", "valence_edge_at": "Γ"}, "cell": {"about": "One neutral dopant in a periodic cell with the undoped lattice, so the dopants form an ordered array, all of them substitutional, with no pairs, clusters or compensating defects. It doesn't show whether so much can be dissolved, or how much of it would be active in a real sample. In particular, one neutral dopant can't form a negative DX centre by taking another's electron.", "formula": "Si64C63Ti", "nearest_dopants_apart_ang": 12.3, "vectors_ang": [[0.0, 8.713, 8.713], [8.713, 0.0, 8.713], [8.713, 8.713, 0.0]]}, "structure": {"method": "r²SCAN in VASP 6.6.1 (our patched build), on a k-mesh of 3×3×3, through Γ, with our own optimiser. PBEsol first relaxed 6 starts with no symmetry in a cell of 64 atoms: the dopant on its site, with its neighbours moved out or in, with a bond broken in either of two ways, and shaken. r²SCAN then relaxed the lowest few there, each with the symmetry that it nearly had, and the best once more with no symmetry and a bond stretched. The lowest, and up to three others that might be lower at this concentration, were then relaxed in this cell. A form with less symmetry is taken only if it's lower by about 0.03 eV. In r²SCAN, a dopant whose valence differs from the replaced atom's began with a moment, and unless one is given lost it, or was lower without it. A hybrid's own relaxation, which wasn't run, might trap a carrier that this leaves free. On a k-mesh of 6×6×6, through Γ, the best form's forces were large, so it was relaxed again there.", "site": "C site, beside 4 Si", "point_group": "3m", "keeps_the_site's_symmetry": false, "dopant's_move_ang": 1.15, "bonds_ang": ["Si 2.260", "Si 2.260", "Si 2.260", "C 2.267", "C 2.267", "C 2.267", "Si 2.700", "Si 2.700", "Si 2.700", "Si 2.755"], "the_replaced_atom's_bonds_ang": ["Si 1.887", "Si 1.887", "Si 1.887", "Si 1.887"], "atoms_near_the_dopant_ang": ["Ti 0.000 0.000 0.000", "Si -0.574 0.573 2.110", "Si -0.573 -2.110 -0.573", "Si 2.110 0.574 -0.573", "C -1.523 -0.705 -1.523", "C 0.705 1.524 -1.523", "C -1.523 1.524 0.705", "Si -2.637 0.412 -0.412", "Si -0.412 2.637 -0.412", "Si -0.412 0.412 -2.637", "Si 1.591 -1.591 1.591", "C 2.930 1.598 0.698", "C -1.598 -2.931 0.698", "C 0.698 1.598 2.931", "C -1.598 -0.698 2.931", "C 0.698 -2.931 -1.598", "C 2.930 -0.698 -1.598", "Si 1.766 2.619 1.766", "Si -2.619 -1.766 1.766", "Si 1.766 -1.766 -2.619", "C 0.673 -0.673 -3.701", "C 0.673 3.701 0.673", "C -3.701 -0.673 0.673", "C 2.806 -0.636 2.806", "C 2.806 -2.806 0.636", "C 0.635 -2.806 2.806", "Si -2.614 2.614 1.773", "Si -2.614 -1.773 -2.614", "Si 1.773 2.614 -2.614"]}, "lattice_strain": {"method": "r²SCAN in VASP 6.6.1 (our patched build): the doped cell's stress, less the undoped cell's and corrected for the plane waves' cutoff and the forces left on its atoms, over the host's stiffness. This is the strain that would free the cell, to first order, averaged over the dopant's orientations. It includes the free carriers' own effect. The bands below are at the undoped lattice, and the gap's further change is the undoped host's under this strain, in r²SCAN.", "known_error": "Against measured lattices, for 17 dopants in Si, Ge, diamond, GaAs, GaSb and two oxides, the median error in the strain over the dopants' density was 0.25 Å³, or 9%, with every sign right, which passed our check. In those oxides, Nb's in SrTiO₃ was 1% too large, and Sn's in In₂O₃ 37% too small. It has no layered host.", "mean_linear_strain_percent": 0.317, "linear_strain_over_the_dopants'_density_ang3": 4.2, "gap's_further_change_eV": 0.006}, "bands": {"method": "Each method is a self-consistent run in VASP 6.6.1 (our patched build) on the structure above, with a Gaussian smearing of 0.08 eV and no spin–orbit coupling. Our own script unfolds its orbitals by projecting them on the host's Bloch states. A doped cell's band edge is where most of the weight of the host's edge state has gone, so the dopant's own states may lie in the gap beyond it. Where the dopant splits degenerate states, an edge or valley is the mean of those that fold onto one k-point of the cell. Changes are from the same cell with no dopant, and an edge's own shift is against the mean potential at the cores of the host's atoms beyond the dopant's neighbours. A share on an atom is that of the weight within all the atoms' spheres. Carriers count as free where over half of their orbital (or 35%, if that gives a whole number of them) lies on the host's few states nearest the edge, or nearly all on its nearest dozen, and the edge itself holds some. Two filled orbitals that share one such state evenly count as one. The plane waves reach 430 eV, with the PAW files C_GW, Si_GW and Ti_sv. Levels are from the doped cell's valence edge, and their ranges are over the k-points that were run. The dopant's own are the states with over a quarter of their weight on it, within the energies that were looked at. For these levels, an edge that isn't well defined is taken as the undoped cell's, aligned by the potential at the cores, or, in a cell with no free carriers or partly filled band, as its lowest empty level, if that is higher.", "known_error": "For 11 isovalent dopants in tetrahedral hosts and In₂O₃, HSE06's change of gap, with the lattice free, always had the measured sign, and a median error of 0.02 eV, or 18% (15 to 34% in the meta-GGAs). It missed our check on the differences between one host's dopants. In our tests on F in ZnO and Al in Si, a cutoff of 620 eV with finer grids moved the meta-GGAs' change of gap, Fermi level and mass by at most 1%. For Al in 54 atoms of Si, a finer k-mesh moved HSE06's by 3%, 1% and under 1%. The array's shape matters. For 147 dopants in two shapes of cell, scaled to one concentration, r²SCAN's change of gap differed by a median of 0.012 eV (28% of it), and for one in ten by over 0.04 eV, or more than its own size.", "HSE06, a screened hybrid": {"k_mesh": "2×2×2, through Γ", "spin": "It was run without spin.", "outcome": "It gives no free carriers.", "undoped_gap_eV": 2.223, "conduction_edge": {"note": "It isn't well defined, since the dopant spreads its weight over levels that lie well apart.", "split_between": [{"shift_eV": -0.644, "weight_percent": 17}, {"shift_eV": 0.074, "weight_percent": 61}, {"shift_eV": 0.578, "weight_percent": 13}]}, "valence_edge": {"shift_eV": -0.091, "weight_kept_percent": 85, "on_the_dopant_percent": 1.3}, "gap_between_the_cell's_filled_and_empty_bands_at_the_k_points_run_eV": 0.412, "impurity_bands_in_the_gap": [{"range_at_its_few_k_points_eV": [0.88, 1.22], "on_the_dopant_percent": 44, "on_its_neighbours_percent": 22, "can_hold_electrons": 4}, {"range_at_its_few_k_points_eV": [1.66, 1.98], "on_the_dopant_percent": 42, "on_its_neighbours_percent": 22, "can_hold_electrons": 2}], "dopant's_own_levels": [{"shell": "d", "lies": "in the gap", "mean_eV": 1.06, "range_eV": [0.88, 1.22], "filled_percent": 100, "on_the_dopant_percent": 44}, {"shell": "d", "lies": "in the gap", "mean_eV": 1.97, "range_eV": [1.96, 1.98], "filled_percent": 100, "on_the_dopant_percent": 44}, {"shell": "d", "lies": "in the conduction band", "mean_eV": 3.76, "range_eV": [3.51, 4.07], "filled_percent": 0, "on_the_dopant_percent": 43}], "energies_looked_at_eV": [-1.2, 5.9], "notes": ["Its k-mesh is too coarse to give a wide band's mean level or filling, and may part one such band into several entries."]}, "r²SCAN, a meta-GGA": {"k_mesh": "6×6×6, through Γ", "spin": "It was run without spin.", "outcome": "It gives no free carriers.", "undoped_gap_eV": 1.72, "gap_change_eV": 0.046, "conduction_edge": {"shift_eV": -0.04, "weight_kept_percent": 78, "on_the_dopant_percent": 15.0, "split_between": [{"shift_eV": -0.408, "weight_percent": 20}, {"shift_eV": 0.088, "weight_percent": 58}, {"shift_eV": 0.637, "weight_percent": 10}]}, "valence_edge": {"shift_eV": -0.086, "weight_kept_percent": 85, "on_the_dopant_percent": 1.4}, "gap_between_the_cell's_filled_and_empty_bands_at_the_k_points_run_eV": 0.097, "impurity_bands_in_the_gap": [{"mean_eV": 0.97, "range_eV": [0.79, 1.12], "filled_percent": 100, "on_the_dopant_percent": 45, "on_its_neighbours_percent": 21, "can_hold_electrons": 4}, {"mean_eV": 1.68, "range_eV": [1.4, 1.8], "filled_percent": 99, "on_the_dopant_percent": 41, "on_its_neighbours_percent": 21, "can_hold_electrons": 2}], "dopant's_own_levels": [{"shell": "d", "lies": "in the gap", "mean_eV": 0.97, "range_eV": [0.79, 1.12], "filled_percent": 100, "on_the_dopant_percent": 45}, {"shell": "d", "lies": "in the gap", "mean_eV": 1.68, "range_eV": [1.4, 1.8], "filled_percent": 99, "on_the_dopant_percent": 41}, {"shell": "d", "lies": "in the conduction band", "mean_eV": 2.79, "range_eV": [2.35, 3.46], "filled_percent": 0, "on_the_dopant_percent": 40}], "energies_looked_at_eV": [-1.2, 5.3], "notes": ["The cell's own gap is narrower than that between these edges, since other states lie between them."]}, "TASK, a meta-GGA made for band gaps": {"k_mesh": "6×6×6, through Γ", "spin": "It was run without spin.", "outcome": "It gives no free carriers.", "undoped_gap_eV": 1.99, "conduction_edge": {"note": "It isn't well defined, since the dopant spreads its weight over levels that lie well apart.", "split_between": [{"shift_eV": -0.516, "weight_percent": 20}, {"shift_eV": 0.084, "weight_percent": 59}, {"shift_eV": 0.648, "weight_percent": 11}]}, "valence_edge": {"shift_eV": -0.091, "weight_kept_percent": 85, "on_the_dopant_percent": 1.4}, "gap_between_the_cell's_filled_and_empty_bands_at_the_k_points_run_eV": 0.177, "impurity_bands_in_the_gap": [{"mean_eV": 1.04, "range_eV": [0.85, 1.2], "filled_percent": 100, "on_the_dopant_percent": 45, "on_its_neighbours_percent": 21, "can_hold_electrons": 4}, {"mean_eV": 1.86, "range_eV": [1.56, 1.99], "filled_percent": 100, "on_the_dopant_percent": 42, "on_its_neighbours_percent": 21, "can_hold_electrons": 2}], "dopant's_own_levels": [{"shell": "d", "lies": "in the gap", "mean_eV": 1.04, "range_eV": [0.85, 1.2], "filled_percent": 100, "on_the_dopant_percent": 45}, {"shell": "d", "lies": "in the gap", "mean_eV": 1.87, "range_eV": [1.56, 1.99], "filled_percent": 100, "on_the_dopant_percent": 42}, {"shell": "d", "lies": "in the conduction band", "mean_eV": 3.17, "range_eV": [2.7, 4.15], "filled_percent": 0, "on_the_dopant_percent": 40}], "energies_looked_at_eV": [-1.2, 5.7]}, "LAK, a meta-GGA made for gaps and bonding": {"k_mesh": "6×6×6, through Γ", "spin": "It was run without spin.", "outcome": "It gives no free carriers.", "undoped_gap_eV": 2.134, "conduction_edge": {"note": "It isn't well defined, since the dopant spreads its weight over levels that lie well apart.", "split_between": [{"shift_eV": -0.589, "weight_percent": 18}, {"shift_eV": 0.056, "weight_percent": 60}, {"shift_eV": 0.533, "weight_percent": 12}]}, "valence_edge": {"shift_eV": -0.084, "weight_kept_percent": 86, "on_the_dopant_percent": 1.3}, "gap_between_the_cell's_filled_and_empty_bands_at_the_k_points_run_eV": 0.297, "conduction_band_at_the_level_that_one_electron_for_each_dopant_would_reach": {"slope_over_the_undoped_band's": 0.68, "at_each_pair_of_k_points": [0.63, 0.73], "with_only_the_seven_nearest_put_down_to_the_array": 0.67, "with_the_array's_own_slowing": 0.66, "weight_kept_percent": 64, "on_the_dopant_percent": 21.0, "mostly_in_its_shell": "d", "on_the_replaced_atom_when_undoped_percent": 0.4}, "impurity_bands_in_the_gap": [{"mean_eV": 1.06, "range_eV": [0.89, 1.21], "filled_percent": 100, "on_the_dopant_percent": 45, "on_its_neighbours_percent": 22, "can_hold_electrons": 4}, {"mean_eV": 1.87, "range_eV": [1.63, 1.98], "filled_percent": 100, "on_the_dopant_percent": 42, "on_its_neighbours_percent": 22, "can_hold_electrons": 2}], "dopant's_own_levels": [{"shell": "d", "lies": "in the gap", "mean_eV": 1.07, "range_eV": [0.89, 1.21], "filled_percent": 100, "on_the_dopant_percent": 45}, {"shell": "d", "lies": "in the gap", "mean_eV": 1.87, "range_eV": [1.63, 1.98], "filled_percent": 100, "on_the_dopant_percent": 42}, {"shell": "d", "lies": "in the conduction band", "mean_eV": 3.09, "range_eV": [2.7, 3.82], "filled_percent": 0, "on_the_dopant_percent": 41}], "energies_looked_at_eV": [-1.2, 5.8]}, "agreement": "The methods agree on the number of free carriers."}, "run_times": ["PBEsol relaxation of a doped cell in VASP, 6 runs (64 atoms): 280 to 528 s each on 8 vCPUs (AMD EPYC, Intel Xeon).", "r²SCAN relaxation of a doped cell in VASP, 2 runs (64 atoms): 475 to 1,120 s each on 16 vCPUs (AMD EPYC, Intel Xeon).", "r²SCAN relaxation of a doped cell in VASP (64 atoms): 594 s on 8 vCPUs (AMD EPYC).", "r²SCAN relaxation of a doped cell in VASP, 2 runs (128 atoms): 1,324 to 6,123 s each on 32 vCPUs (AMD EPYC).", "r²SCAN stress of the doped cell in VASP, 2 runs (128 atoms): 3,264 to 3,513 s each on 32 vCPUs (AMD EPYC, Intel Xeon).", "r²SCAN stress of the undoped cell in VASP (128 atoms): 2,043 s on 32 vCPUs (AMD EPYC).", "r²SCAN bands of the doped cell in VASP (128 atoms): 2,154 s on 32 vCPUs (AMD EPYC).", "r²SCAN bands of the undoped cell in VASP (128 atoms): 1,380 s on 32 vCPUs (Intel Xeon).", "TASK bands of the doped cell in VASP (128 atoms): 3,425 s on 32 vCPUs (Intel Xeon).", "TASK bands of the undoped cell in VASP (128 atoms): 1,647 s on 32 vCPUs (AMD EPYC).", "LAK bands of the doped cell in VASP (128 atoms): 4,568 s on 32 vCPUs (Intel Xeon).", "LAK bands of the undoped cell in VASP (128 atoms): 1,757 s on 32 vCPUs (AMD EPYC).", "HSE06 bands of the doped cell in VASP (128 atoms): 10,170 s on 32 vCPUs (AMD EPYC).", "HSE06 bands of the undoped cell in VASP (128 atoms): 8,936 s on 32 vCPUs (AMD EPYC)."]}